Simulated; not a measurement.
{"formula": "LaInSb2", "space_group": "P4/mmm", "property": "Mössbauer parameters", "of": {"nucleus": "121Sb"}, "method": {"name": "r²SCAN+rVV10", "program": "dft", "known_error": "In our tests its isomer shifts missed 16 measured ones by 0.5 mm/s on average, and its quadrupole couplings missed 83 measured ones of various elements, three of them Sb's, by 10% in the median."}, "notes": ["The parameters are for atoms at rest. Velocities are for the γ ray of 37.13 keV. The coupling is eQVzz, for the ground level's tabulated quadrupole moment Q of −543 mb (Stone, IAEA, INDC(NDS)-0833, 2021).", "The isomer shift is against InSb, from the density at the nucleus by a straight line that is fitted to the measured shifts of 16 sites. In our tests that line put InSb itself at +0.47 mm/s, and not at zero. How well it ranks similar crystals hasn't been tested.", "Spin–orbit coupling is left out, which can move the gradients at and beside In and Sb. In our tests it moved some heavy elements' by next to nothing, and Bi's in Bi₂Se₃ by over half."], "values": {"sites": {"Sb": {"isomer_shift_mm_per_s": -1.58, "quadrupole_coupling_mm_per_s": -13.47, "Vzz_1e21_V_per_m2": 30.7, "asymmetry": 0.04, "Vzz_axis": "at right angles to c"}}}, "structure": {"cell": {"a": 4.979, "c": 4.454}, "sites": [["La", "1a", 0, 0, 0], ["In", "1c", 0.5, 0.5, 0], ["Sb", "2e", 0, 0.5, 0.5]], "relaxed_in": "r²SCAN+rVV10", "starting_structure": "a calculated one from the Alexandria database"}, "ground_state": {"method": "r²SCAN+rVV10", "program": "dft", "energy_above_hull_meV_per_atom": 139, "magnetic_order": "none"}, "notes_on_the_results": {"notes": ["By Löwdin's projections, Sb's valence shell holds 1.64 s and 3.31 p electrons, of which the p orbital along the axis of Vzz holds 0.95 electrons, and the two across it 1.18 each on average. These counts move charge from anions to cations, so they compare only between sites with like neighbours, and to about 0.03 electron. In our tests such counts followed large changes of a gradient, but not always those of about 10%. In a few test crystals an s electron was worth about −19 mm/s of shift, and a p electron +1."]}, "run_times": {"this_property": ["r²SCAN+rVV10 single point with electric field gradients, 2 runs (4 atoms): 11 s (3,528 k-points) and 31 s (9,248 k-points) on 16 vCPUs (Intel Xeon).", "r²SCAN+rVV10 single point (4 atoms, 1,936 k-points): 45 s on 4 vCPUs (Intel Xeon).", "Together these used 14 vCPU-minutes."]}}